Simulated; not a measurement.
{"formula": "AgIr(SO4)2", "space_group": "C2/m", "property": "large polarons", "method": {"name": "r²SCAN, by Fröhlich's model and Feynman's solution of it, from the band masses, the Born charges and the vibrations at Γ", "program": "dft", "known_error": "In our tests on six simple semiconductors and halides, the electrons' coupling lay within 20% of the value that follows from measurements in five (listed by Devreese, arXiv:cond-mat/0004497) and was half of it in CuCl (whose measured phonon we took from memory), and holes, edges of d or f bands and compounds of Pb, Bi or Po weren't tested."}, "notes": ["Spin–orbit coupling is left out. Where an edge is made of the levels of Ir, other than s levels, it can change that carrier's mass severalfold, and the other values change with the mass.", "Masses are in electron masses, at the polar phonons' energy from each band edge, and α is the Fröhlich coupling. The model leaves out short-range forces, which can trap a carrier whatever its α.", "Here k is in the reciprocal vectors of the cell that is given.", "The remaining notes are on the crystal's structure and ground state.", "r²SCAN puts Cu's and Ag's filled d levels too high, so such a compound's gap is typically 0.8 to 1.5 eV too narrow, and can close."], "caution": "Some of these results are doubtful; see the notes after them.", "values": {"electron_frohlich_coupling": null, "electron_polaron_binding_meV": null, "electron_polaron_mass_m_e": null, "hole_frohlich_coupling": null, "hole_polaron_binding_meV": null, "hole_polaron_mass_m_e": null, "mean_longitudinal_polar_phonon_meV": null}, "structure": {"cell": {"a": 7.971, "b": 5.164, "c": 7.334, "beta": 93.21}, "sites": [["Ag", "2a", 0, 0, 0], ["Ir", "2c", 0, 0, 0.5], ["S", "4i", 0.3666, 0, 0.7143], ["O", "4i", 0.2544, 0, 0.5464], ["O", "4i", 0.2884, 0, 0.8865], ["O", "8j", 0.0209, 0.2643, 0.2932]], "relaxed_in": "r²SCAN", "starting_structure": "a calculated one, made by putting other elements into a structure from the Materials Project or the Crystallography Open Database and relaxing it with the learned potential PET-OMat"}, "ground_state": {"method": "r²SCAN", "program": "dft", "energy_above_hull_meV_per_atom": 0, "magnetic_order": "none"}, "notes_on_the_results": {"notes": ["A vibration at Γ is too near zero to tell whether the crystal would distort. It lies at 27i cm⁻¹, and its kinetic energy is 100% O.", "ε∞ is 3.53. What follows is for the undistorted crystal, and leaves out any vibration that stays imaginary with the long wave's own field. By the others, 1/ε∞ − 1/ε₀, as a mean over directions, is 0.141. The longitudinal polar modes that screen most lie between 8 and 141 meV. One mean stands for them only roughly. Of all this, only ε∞ counts as a value.", "Electrons, at the zone-boundary point k = (0.5, 0.5, −0.5): the conductivity mass is 1.7, and α uses ⟨√m⟩² = 3.0. Summed over the polar modes, α is 4.87, and with a mean phonon of 42 meV the length √(ħ/2mω) is 5.6 Å. The polaron is bound by 218 meV, and its mass is 63. With the band's anisotropy, the coupling is taken to add to the polaron's mass as α = 8.25 would in a round band. By direction and band, the masses run from about 0.64 to 21 or more, so one mass stands for them only roughly. The polaron's mass is unsure, since at so strong a coupling it rises steeply with any error in α, and the carrier may trap itself. Another valley at a point near k = (0.39, 0, 0.35), 0.09 eV further from the gap, is left out. None of these numbers for the electrons counts as a value, since the crystal may distort.", "Holes, at the zone-boundary point k = (0.5, 0.5, 0): the conductivity mass is 2.6, and α uses ⟨√m⟩² = 4.0. Summed over the polar modes, α is 5.85, and with a mean phonon of 42 meV the length √(ħ/2mω) is 4.8 Å. The polaron is bound by 271 meV, and its mass is 160. With the band's anisotropy, the coupling is taken to add to the polaron's mass as α = 8.91 would in a round band. By direction and band, the masses run from about 1.2 to 49 or more, so one mass stands for them only roughly. The polaron's binding and mass are unsure, since so strongly coupled a carrier may well trap itself and hop, which a large polaron's model doesn't describe. None of these numbers for the holes counts as a value, since the crystal may distort."]}, "run_times": {"this_property": ["r²SCAN DFPT Γ-point phonons, permittivity and Born charges with their ground state (12 atoms, 96 k-points, further k-points of its own for the field's response): 40 s on 16 vCPUs (AMD EPYC).", "r²SCAN single point with band energies, 2 runs (12 atoms, 64 k-points, bands at 189 k-points): 8 s each on 16 vCPUs (AMD EPYC).", "r²SCAN single point with band energies, 4 runs (12 atoms, 64 k-points): from 6 s to 7 s (both of those: bands at 10 k-points) on 4 vCPUs (AMD EPYC), summing to 26 s.", "Together these used 17 vCPU-minutes."]}}